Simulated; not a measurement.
{"formula": "BaNiO3", "space_group": "P6_3/mmc", "property": "point defect", "of": {"defect": "C on O's site"}, "method": {"name": "HSE06 supercell at one k-point, with the atoms held where r²SCAN left them after a search in PBEsol, and corrected for its size", "program": "VASP 6.6.1, with our DFT code for the band gap and the permittivities, and pydefect 0.10.1 for the correction", "known_error": "Only two deep acceptors' levels were checked, which were 0.06 and 0.13 eV deeper than measured."}, "notes": ["Charges from +2 to −2 were calculated, in a supercell of 60 atoms whose images lie 9.6 Å apart. There, at one mean-value k-point, away from Γ, VASP relaxed eleven defect structures with PBEsol, and then, with r²SCAN, the best at each charge that the defect held. A relaxation stops, often at its first step in the second functional, once it is predicted to gain under 4 meV more in the first or 8 meV in the second, and that gain is counted. One that runs out of steps may have up to 50 meV left. The size correction (after Kumagai and Oba) uses a static permittivity of 12 to 103 by axis.", "In such a compound of Ni, HSE06's gap may be too wide as well as too narrow, and the levels' depths err with it.", "The remaining notes are on the crystal's structure and ground state.", "The gap in r²SCAN is typically 20 to 30% too narrow, by our tests."], "caution": "Some of these results are doubtful; see the notes after them.", "values": {"host_band_gap_eV": 3.25, "stable_charges": null, "transition_levels": [{"charges": "+1/-1", "above_valence_band_eV": null, "below_conduction_band_eV": null}]}, "structure": {"cell": {"a": 5.65, "c": 4.779}, "sites": [["Ba", "2c", "1/3", "2/3", 0.25], ["Ni", "2a", 0, 0, 0], ["O", "6h", 0.8533, 0.7066, 0.25]], "relaxed_in": "r²SCAN", "starting_structure": "a measured one from the Crystallography Open Database"}, "ground_state": {"method": "r²SCAN", "program": "our DFT code", "energy_above_hull_meV_per_atom": 0, "magnetic_order": "none"}, "notes_on_the_results": {"notes": ["VASP then ran HSE06 on three of the defect's structures and on the perfect cell, with the atoms held. Those are the states that were stable in r²SCAN or might become so, and the hybrid hasn't tested any other charge. The valence-band top is the perfect cell's highest level, moved by r²SCAN's step from its k-point to the true top, and the gap of 3.3 eV is HSE06's by our DFT code.", "In a hybrid, at least one of this crystal's defects came out stable throughout the gap with its spin spread over many atoms. So the host's own atoms probably take moments in any cell that has spin, which then lies far too low beside those that were run without it. No charge or level here is settled.", "The study in r²SCAN has these doubts. At a charge of −1, but for the move of the conduction-band bottom to HSE06's, electrons are bound hardly more deeply than in the perfect crystal, if at all, and may lie on the host. So that charge isn't counted. Whether a charge more negative than 0 is stable isn't known, since that turns on an energy that this method can't give. The hybrid ran only on its structures, so a level beside a charge of −1 isn't settled here either.", "As the Fermi level rises through the gap, the defect's charge seems to go from +1 to −1. (+1/−1) isn't settled: at a charge of 0, a further electron may well be held like the one before it, but this method can't show by how much. Whatever that state's energy, the charges +1 and −1 cross 2.63 eV above the valence-band top and 0.62 eV below the conduction-band bottom, so the donor level is at least that deep. The charge of −1 may not be stable at all, since the state at a charge of 0 may lie lower.", "Counting from the valence-band top, the study from r²SCAN's energies, in the same gap, has (+1/−1) unsettled at 3.08 eV. Not all of that study's levels are settled.", "At a charge of −1, with one unpaired electron and 73% of the atoms' spin on one Ni, it has 1 O at 1.36 Å and 2 Ni at 1.85 Å, where O had 2 Ni at 1.87 Å, and lies 0.8 Å off the site, and one O atom has moved 0.8 Å towards the defect's site. At a charge of +1, with one unpaired electron and 78% of the atoms' spin on two Ni and two O, it has 1 O at 1.19 Å and 2 Ni at 1.79 Å, where O had 2 Ni at 1.87 Å, and lies 2.3 Å off the site, and one O atom has moved 1.0 Å away from the defect's site.", "At a charge of +1, HSE06 leaves a force of 1.6 eV/Å, net of any in the perfect cell, on an atom, so that state might gain up to some tenths of an eV by relaxing.", "These further numbers aren't settled. By HSE06's own states, at +1, 0 and −1, (+1/0) lies 0.20 eV inside the conduction band.", "At a charge of +1 it has moved so far that it is really an interstitial beside a vacancy. Only the nearest neighbours are listed, so longer bonds may be left out. The host's Ni may turn high-spin beside a defect, which wasn't sought, so lower states may have been missed."]}, "run_times": {"this_property": ["Our DFT code, r²SCAN single point (10 atoms, 80 k-points): 6 s on 4 vCPUs (AMD EPYC).", "Our DFT code, HSE06 single point with band energies (10 atoms, 80 k-points, bands at 2 k-points): 32 s on 16 vCPUs (AMD EPYC).", "Our DFT code, r²SCAN single point with band energies (10 atoms, 150 k-points, bands at 4 k-points): 6 s on 4 vCPUs (AMD EPYC).", "Our DFT code, r²SCAN DFPT Γ-point phonons, permittivity and Born charges with their ground state (10 atoms, 150 k-points, further k-points of its own for the field's response): 18 s on 16 vCPUs (AMD EPYC).", "Our DFT code, r²SCAN DFPT Γ-point phonons with their ground state (10 atoms, 576 k-points): 37 s on 16 vCPUs (AMD EPYC).", "pydefect, finite-size charge corrections, 13 runs: 2 to 3 s each on 4 vCPUs, summing to 33 s.", "Its runs, timed or not, include those on the perfect crystal, and the semilocal search for the defect's structures."]}}